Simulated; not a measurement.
{"formula": "NaV2O4", "space_group": "Pmmn", "property": "orbital make-up of the electronic states", "method": {"name": "r²SCAN+U (U = 1 eV on V), with Löwdin's projections of the states", "program": "our DFT code", "known_error": "In our tests on eleven compounds of Cr to Ni, VASP's U, which acts on other orbitals than our DFT code's, gave the d states 1 to 9 points more of the valence edge, in one made the lowest empty state another band's, and moved the d states' centre up by up to 0.4 eV and the anion's p down by up to 0.6 in the five where those were compared, while another choice of orbitals often changes a share by 10 to 60% of itself."}, "notes": ["Our DFT code projects the states on free atoms' orbitals, made orthogonal by Löwdin's method, and our own script averages over energy, so counts and shares are approximate.", "A shell's centre is the mean energy of the middle 80% of its filled states, over all its element's atoms, and its marks are the means around their 10% and 90% points. Its count includes its share of the bonds, so a formally empty shell has one too.", "What a shell has below the lowest energy that is counted, as in the 2s bands of N, O and F, is left out, so its count can be short.", "Energies are from the valence-band top, and states are counted down to −12 eV. A shell may have gaps between its marks, so its centre is a mean and needn't be a level. Weight in a distant band can pull a mark far out, and the centre too.", "The U lowers the filled states of the shell that it acts on and raises the empty ones, so these figures depend on its size.", "The shares of the highest filled and the lowest empty state are means over any states that are degenerate with them. Those within 0.3 eV can differ, since a flatter band nearby can outweigh that state.", "The rest of the states lies in shells that aren't named, such as most elements' outer s, or in no orbital, as between the atoms. Most metals' empty p shells aren't projected on, so their neighbours' counts and shares take in part of that weight.", "The remaining notes are on the crystal's structure and ground state.", "A real form can lie above another if it is made at high pressure or temperature. DFT can also misrank two forms, as r²SCAN puts rutile above anatase, and hcp Co above bcc.", "In our tests on oxides, the gap in r²SCAN with a U missed measured ones by 0.5 eV on average, and was about as often too wide as too narrow.", "r²SCAN+U can choose the wrong magnetic order, or give one to a crystal that really has none."], "caution": "The crystal's structure or ground state is in some doubt; see the notes after the results.", "values": {"filled_shells": {"V 3d": {"electrons_per_atom": 3.0, "centre_eV": -3.61, "lower_mark_eV": -6.4, "upper_mark_eV": -0.5}, "O 2p": {"electrons_per_atom": 5.0, "centre_eV": -4.62, "lower_mark_eV": -6.3, "upper_mark_eV": -2.9}}, "shares_within_0.3_eV_of_the_valence_band_top_percent": {"V 3d": 69, "O 2p": 28, "the rest": 3}, "shares_within_0.3_eV_of_the_conduction_band_bottom_percent": {"V 3d": 78, "O 2p": 20, "the rest": 2}, "shares_of_the_highest_filled_state_percent": {"V 3d": 66, "O 2p": 31, "the rest": 2}, "shares_of_the_lowest_empty_state_percent": {"V 3d": 80, "O 2p": 18, "the rest": 1}, "other_spins_edge_below_the_valence_band_top_eV": 2.52, "other_spins_edge_above_the_conduction_band_bottom_eV": 0.81, "top_and_bottom_have_opposite_spins": false}, "structure": {"origin_choice": 2, "cell": {"a": 5.981, "b": 11.267, "c": 4.948}, "sites": [["Na", "2a", 0.25, 0.25, 0.1561], ["Na", "2b", 0.25, 0.75, 0.4704], ["V", "4c", 0, 0, 0], ["V", "4e", 0.25, 0.01, 0.5168], ["O", "4e", 0.25, 0.0977, 0.8257], ["O", "4e", 0.25, 0.5824, 0.1808], ["O", "8g", 0.0058, 0.5929, 0.6631]], "relaxed_in": "r²SCAN+U (U = 1 eV on V)", "starting_structure": "a calculated one from the Materials Project"}, "ground_state": {"method": "r²SCAN+U", "program": "our DFT code", "energy_above_hull_meV_per_atom": 35, "magnetic_order": "ferromagnetic", "kind_of_order_is_decided_in_this_method": false}, "notes_on_the_results": {"notes": ["The remaining notes are on the crystal's structure and ground state.", "Another structure of this formula, one from the Materials Project in space group Pnma, lies 35 meV per atom below the crystal.", "The magnetic order is undecided, since the lowest states are too close to rank with confidence.", "The gap depends on the order: in r²SCAN+U and on the same k-points, another state, with opposed spins and no net moment, has a gap that is 0.08 eV wider.", "The electrons with a U may settle in several states, and this is the lowest that a search found in this cell."]}, "run_times": {"this_property": ["Our DFT code, r²SCAN+U single point with density of states (28 atoms, 90 k-points, 550-point k-mesh for the density of states, spin-polarised): 83 s on 16 vCPUs (AMD EPYC)."]}}